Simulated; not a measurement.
{"formula": "Pb2CeCl8", "space_group": "C2/m", "property": "refractive index and optical absorption", "method": {"name": "r²SCAN+rVV10 by independent particles, moved to HSE06's gap, without excitons, local fields, phonons or spin–orbit coupling", "program": "dft", "known_error": "In our tests on 54 crystals with direct gaps over 1.2 eV, it missed the refractive index measured below the gap by 3% on average, while Abbe numbers were about a quarter too high, and absorption near the edge was often only half the measured."}, "notes": ["If p, d or f levels of Pb form a band edge, spin–orbit coupling mixes them, which can brighten a weak or forbidden transition, though not one that parity forbids. r²SCAN+rVV10 misplaces the f levels of Ce, so the transitions from or to them are unreliable.", "The onsets share the error of HSE06's gap. In our three tests on gaps that end in an empty f level, HSE06 without spin–orbit coupling lay 0 to 1.1 eV above the measured optical gap.", "In our tests on five halides of Tl or Pb, HSE06's gap with the coupling was 0.4 to 1.0 eV narrower than the measured one.", "Coordinates of k are in the reciprocal axes of the conventional cell."], "caution": "Some of these results are doubtful; see the notes after them.", "structure": {"cell": {"a": 12.115, "b": 9.151, "c": 6.154, "beta": 108.23}, "sites": [["Pb", "4i", 0.3466, 0, 0.5925], ["Ce", "2a", 0, 0, 0], ["Cl", "4i", 0.126, 0, 0.7352], ["Cl", "4i", 0.4159, 0, 0.2002], ["Cl", "8j", 0.1481, 0.1965, 0.248]], "relaxed_in": "r²SCAN+rVV10", "starting_structure": "a calculated one from the Alexandria database"}, "values": {"refractive_index_at_long_wavelengths": 2.04, "electronic_permittivity": 4.15, "refractive_index_at_589_nm": 2.18, "refractive_index_at_589_nm_by_polarisation": {"along b": 2.11, "at 41° from c": 2.14, "at 23° from a": 2.28}, "birefringence_at_long_wavelengths": 0.129, "birefringence_at_589_nm": 0.164, "abbe_number": null, "onset_of_direct_absorption_at_1_per_μm_eV": 2.61, "onset_above_band_gap_eV": 0.15, "onset_of_direct_absorption_at_10_per_μm_eV": 2.9, "direct_absorption_at_589_nm_per_μm": 0, "efficiency_of_an_ideal_solar_cell_0.5_μm_thick_by_direct_absorption_percent": 10.3}, "ground_state": {"method": "r²SCAN+rVV10", "program": "dft", "energy_above_hull_meV_per_atom": 52, "magnetic_order": "none"}, "notes_on_the_results": {"notes": ["Every transition is moved up by 1.10 eV, which makes the least direct gap 2.49 eV, as in HSE06. The band gap in HSE06 is 2.46 eV, and without phonons nothing is absorbed between the two.", "The transition across r²SCAN+rVV10's least direct gap, at a point near k = (0, 0.48, 0), is forbidden or nearly so: its Kane energy 2|p|²/m is under 0.01 eV. No transition at that point up to 3.0 eV higher has a mean Kane energy of 1 eV.", "The polarisations' onsets lie close together: their spread, from where one reaches 1 per μm to where all do, is 0.07 eV.", "Up to 9 eV, the mean ε₂, smoothed by 0.1 eV, has peaks of 2.4 at 3.2 eV, 1.5 at 4.4 eV and 7.3 at 7.5 eV.", "The mean index rises by 0.2176 from 656 to 486 nm, for an Abbe number of 5.4, which doesn't count, since the crystal absorbs at or near those wavelengths.", "Sunlight (AM1.5G) offers 6.7 mA/cm² above the band gap of 2.46 eV, of which a film 500 nm thick on a mirror, with no reflection at its front, absorbs 5.2. With only the radiative loss of a perfect absorber with that gap, a film's efficiency would be 10.3%.", "Spin–orbit coupling, which is left out, narrows the least direct gap by 0.11 eV, and may move the onsets by as much.", "The remaining notes are on the crystal's structure and ground state.", "The crystal's relaxation moved far from the starting structure.", "The crystal's strongest bonds, judged by their lengths, formed layers before its relaxation, and now form a three-dimensional network.", "Spin–orbit coupling narrows the gap in r²SCAN+rVV10 little, if at all. In our tests on such compounds of Pb, Bi or Po, that gap was typically 20 to 30% narrower than HSE06's, which may itself be too wide."]}, "run_times": {"this_property": ["HSE06 single point with band energies (11 atoms, 60 k-points, bands at 5 k-points): 3.5 min on 16 vCPUs (Intel Xeon).", "r²SCAN+rVV10 single point with independent-particle optics (11 atoms, 60 k-points, 118 bands, k·p interpolation between the k-points): 70 s on 4 vCPUs (Intel Xeon).", "r²SCAN+rVV10 single point with independent-particle optics (11 atoms, 60 k-points, 1 k-point for the optics, 30 empty bands): 68 s on 4 vCPUs (Intel Xeon).", "Together these used 65 vCPU-minutes."]}}